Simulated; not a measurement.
{"formula": "Li2MnF5", "space_group": "C2/c", "property": "Bader charges", "method": {"name": "r²SCAN+U (U = 1.7 eV on Mn), with Bader's analysis of the density", "program": "our DFT code", "known_error": "In our tests on over 100 crystals, our DFT code's and VASP's mean charges of an element differed by 0.01 e in the median, and by about 0.3 e at most, in perchlorates, where our DFT code's match a calculation with all the electrons."}, "notes": ["Sites are numbered by element in the order of the structure's list, and are given only where an element's atoms differ by 0.05 e or more.", "A Bader charge is not an oxidation state: in a salt it's usually smaller, and in an alloy it also counts how the atoms share the space.", "Our own script averages the atoms' charges, and gives any maximum of the density on a bond between two like atoms of a non-metal or metalloid to those atoms.", "The remaining notes are on the crystal's structure and ground state.", "In our tests on five chlorides and bromides, the gap in r²SCAN with a U was up to 1.5 eV too narrow. We have tested no fluoride, whose gap may be several eV too narrow.", "r²SCAN+U can choose the wrong magnetic order, or give one to a crystal that really has none."], "values": {"mean_charges_e": {"Li": 0.92, "Mn": 2.04, "F": -0.78}, "charges_of_unlike_sites_e": {"F1": -0.84, "F2": -0.76, "F3": -0.76}, "mean_basin_volumes_Å3": {"Li": 3.0, "Mn": 7.6, "F": 14.1}}, "structure": {"cell": {"a": 9.902, "b": 4.968, "c": 7.365, "beta": 112.19}, "sites": [["Li", "8f", 0.1334, 0.4908, 0.238], ["Mn", "4a", 0, 0, 0], ["F", "4e", 0, 0.7842, 0.25], ["F", "8f", 0.0852, 0.3123, 0.4531], ["F", "8f", 0.1804, 0.1485, 0.148]], "relaxed_in": "r²SCAN+U (U = 1.7 eV on Mn)", "starting_structure": "a measured one from the Crystallography Open Database"}, "ground_state": {"method": "r²SCAN+U", "program": "our DFT code", "energy_above_hull_meV_per_atom": 0, "magnetic_order": "antiferromagnetic"}, "run_times": {"this_property": ["Our DFT code, r²SCAN+U single point with Bader charges (32 atoms, 120 k-points, spin-polarised): 73 s on 16 vCPUs (AMD EPYC)."]}}